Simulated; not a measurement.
{"formula": "Ti4Nb2C3As3", "space_group": "C2/c", "property": "electric field gradients and quadrupole couplings", "method": {"name": "r²SCAN", "program": "dft", "known_error": "In our tests on 74 crystals, 83 quadrupole couplings of various elements lay typically 10% from the measured ones, and within 25% four times in five, though small ones can be far off."}, "notes": ["The gradients are for atoms at rest. Vzz is the tensor's principal value of largest size. A coupling is the size of eQVzz/h, for the isotope's tabulated quadrupole moment Q (Stone, IAEA, INDC(NDS)-0833, 2021). A site's number counts its element's sites in the structure's order."], "caution": "Some of these results are doubtful; see the notes after them.", "values": {"sites": {"Ti1": {"Vzz_1e21_V_per_m2": -0.26, "asymmetry": 0.67, "isotope": "49Ti", "quadrupole_coupling_size_MHz": 1.57, "highest_NQR_line_MHz": 0.32}, "Ti2": {"Vzz_1e21_V_per_m2": -0.24, "asymmetry": 0.28, "isotope": "49Ti", "quadrupole_coupling_size_MHz": 1.44, "highest_NQR_line_MHz": 0.306}, "Nb": {"Vzz_1e21_V_per_m2": 1.01, "asymmetry": 0.52, "isotope": "93Nb", "quadrupole_coupling_size_MHz": 7.82, "highest_NQR_line_MHz": 1.27}, "C1": {"Vzz_1e21_V_per_m2": -0.51, "asymmetry": 0.47}, "C2": {"Vzz_1e21_V_per_m2": 0.28, "asymmetry": 0.48}, "As1": {"Vzz_1e21_V_per_m2": -6.86, "asymmetry": 0.28, "Vzz_axis": "at 45° to its shortest bond (to Ti)", "isotope": "75As", "quadrupole_coupling_size_MHz": 51.6, "highest_NQR_line_MHz": 26.1}, "As2": {"Vzz_1e21_V_per_m2": -6.9, "asymmetry": 0.25, "Vzz_axis": "at 45° to its shortest bond (to Ti)", "isotope": "75As", "quadrupole_coupling_size_MHz": 51.9, "highest_NQR_line_MHz": 26.2}}}, "structure": {"cell": {"a": 9.774, "b": 5.652, "c": 12.268, "beta": 105.39}, "sites": [["Ti", "8f", 0.1154, 0.0808, 0.0959], ["Ti", "8f", 0.2168, 0.0848, 0.4041], ["Nb", "8f", 0.0522, 0.4158, 0.9034], ["C", "4c", 0.25, 0.25, 0], ["C", "8f", 0.085, 0.2453, 0.5], ["As", "4e", 0, 0.9261, 0.25], ["As", "8f", 0.1716, 0.4116, 0.2503]], "relaxed_in": "r²SCAN", "starting_structure": "a calculated one from the Open Quantum Materials Database"}, "ground_state": {"method": "r²SCAN", "program": "dft", "energy_above_hull_meV_per_atom": 0, "magnetic_order": "none"}, "notes_on_the_results": {"notes": ["By Löwdin's projections, As1's p orbital along the axis of Vzz holds 1.34 electrons, and the two across it 1.22 each on average; As2's p orbital along the axis of Vzz holds 1.34 electrons, and the two across it 1.22 each on average. These counts move charge from anions to cations, so they compare only between sites with like neighbours, and to about 0.03 electron. In our tests an imbalance of under 0.2 electron followed the gradient poorly.", "At Ti1, Ti2, Nb, C1 and C2, a coarser mesh of k-points may change the gradient by up to a quarter, or by 0.04 × 10²¹ V/m² where it is small."]}, "run_times": {"this_property": ["r²SCAN single point with electric field gradients, 2 runs (24 atoms): 14 s (288 k-points) and 64 s (605 k-points) on 16 vCPUs.", "r²SCAN single point (24 atoms, 288 k-points): 51 s on 16 vCPUs (Intel Xeon).", "Together these used 34 vCPU-minutes."]}}